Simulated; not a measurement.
{"formula": "La2HfIr4Ge3", "space_group": "P-4m2", "property": "electric field gradients and quadrupole couplings", "method": {"name": "r²SCAN", "program": "dft", "known_error": "These runs use's own PAW data, which differ from the ground state's."}, "notes": ["The gradients are for atoms at rest. Vzz is the tensor's principal value of largest size. A coupling is the size of eQVzz/h, for the isotope's tabulated quadrupole moment Q (Stone, IAEA, INDC(NDS)-0833, 2021). A site's number counts its element's sites in the structure's order.", "Spin–orbit coupling is left out, which can move the gradients at and beside Hf and Ir. In our tests it moved some heavy elements' by next to nothing, and Bi's in Bi₂Se₃ by over half."], "caution": "Some of these results are doubtful; see the notes after them.", "structure": {"cell": {"a": 4.214, "c": 10.902}, "sites": [["La", "2g", 0, 0.5, 0.2619], ["Hf", "1a", 0, 0, 0], ["Ir", "1c", 0.5, 0.5, 0.5], ["Ir", "1d", 0, 0, 0.5], ["Ir", "2g", 0, 0.5, 0.8539], ["Ge", "1b", 0.5, 0.5, 0], ["Ge", "2g", 0, 0.5, 0.6233]], "relaxed_in": "r²SCAN", "starting_structure": "a calculated one from the Alexandria database"}, "values": {"sites": {"La": {"Vzz_1e21_V_per_m2": 6.15, "asymmetry": 0.54, "isotope": "139La", "quadrupole_coupling_size_MHz": 30.7, "highest_NQR_line_MHz": 6.37}, "Hf": {"Vzz_1e21_V_per_m2": 8.4, "asymmetry": 0.0, "isotope": "177Hf", "quadrupole_coupling_size_MHz": 685, "highest_NQR_line_MHz": 147}, "Ir1": {"Vzz_1e21_V_per_m2": 10.8, "asymmetry": 0.0, "Vzz_axis": "along c", "isotope": "191Ir", "quadrupole_coupling_size_MHz": 214, "highest_NQR_line_MHz": 107}, "Ir2": {"Vzz_1e21_V_per_m2": 6.12, "asymmetry": 0.0, "Vzz_axis": "along c", "isotope": "191Ir", "quadrupole_coupling_size_MHz": 121, "highest_NQR_line_MHz": 60.4}, "Ir3": {"Vzz_1e21_V_per_m2": 39.5, "asymmetry": 0.07, "Vzz_axis": "at right angles to c", "isotope": "191Ir", "quadrupole_coupling_size_MHz": 780, "highest_NQR_line_MHz": 390}, "Ge1": {"Vzz_1e21_V_per_m2": 1.31, "asymmetry": 0.0, "isotope": "73Ge", "quadrupole_coupling_size_MHz": 6.22, "highest_NQR_line_MHz": 1.04}, "Ge2": {"Vzz_1e21_V_per_m2": -4.69, "asymmetry": 0.14, "isotope": "73Ge", "quadrupole_coupling_size_MHz": 22.2, "highest_NQR_line_MHz": 3.7}}}, "ground_state": {"method": "r²SCAN", "program": "dft", "energy_above_hull_meV_per_atom": 15, "magnetic_order": "none"}, "notes_on_the_results": {"notes": ["By Löwdin's projections in the DFT code, Ir1's d orbitals hold 8.08 electrons, and dxy + dx²−y² − (dxz + dyz)/2 − dz² is −0.20, with z along the axis of Vzz; Ir2's d orbitals hold 8.06 electrons, and dxy + dx²−y² − (dxz + dyz)/2 − dz² is −0.15, with z along the axis of Vzz; Ir3's d orbitals hold 8.09 electrons, and dxy + dx²−y² − (dxz + dyz)/2 − dz² is −0.01, with z along the axis of Vzz. These counts move charge from anions to cations, so they compare only between sites with like neighbours, and to about 0.03 electron. A positive imbalance makes Vzz more positive, but uneven p orbitals, which aren't counted, often outweigh it.", "The gradient at Ir1, Ir2 and Ir3 is less sure than the known error says.", "At La, Hf, Ge1 and Ge2, a coarser mesh of k-points may change the gradient by up to a quarter, or by 0.04 × 10²¹ V/m² where it is small."]}, "run_times": {"this_property": ["r²SCAN single point with electric field gradients (10 atoms, 1,960 k-points): 5.7 min on 4 vCPUs (Intel Xeon).", "r²SCAN single point with electric field gradients on a coarser k-mesh as a check (10 atoms, 968 k-points): 58 s on 4 vCPUs (Intel Xeon).", "r²SCAN single point (10 atoms, 432 k-points): 46 s on 4 vCPUs (AMD EPYC).", "Together these used 30 vCPU-minutes."]}}